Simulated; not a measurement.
{"formula": "Sb2S3", "space_group": "Pnma", "property": "Bader charges", "method": {"name": "r²SCAN+rVV10, with Bader's analysis of the density", "program": "our DFT code", "known_error": "In our tests on over 100 crystals, our DFT code's and VASP's mean charges of an element differed by 0.01 e in the median, and by about 0.3 e at most, in perchlorates, where our DFT code's match a calculation with all the electrons."}, "notes": ["Sites are numbered by element in the order of the structure's list, and are given only where an element's atoms differ by 0.05 e or more.", "A Bader charge is not an oxidation state: in a salt it's usually smaller, and in an alloy it also counts how the atoms share the space.", "Our own script averages the atoms' charges, and gives any maximum of the density on a bond between two like atoms of a non-metal or metalloid to those atoms.", "The values leave out spin–orbit coupling.", "The remaining notes are on the crystal's structure and ground state.", "The gap in r²SCAN+rVV10 is typically 20 to 30% too narrow, by our tests."], "caution": "The crystal's structure or ground state is in some doubt; see the notes after the results.", "structure": {"cell": {"a": 11.479, "b": 3.842, "c": 11.214}, "sites": [["Sb", "4c", 0.0289, 0.25, 0.1732], ["Sb", "4c", 0.3526, 0.25, 0.965], ["S", "4c", 0.0496, 0.25, 0.6223], ["S", "4c", 0.2046, 0.25, 0.3091], ["S", "4c", 0.376, 0.25, 0.5608]], "relaxed_in": "r²SCAN+rVV10", "starting_structure": "a calculated one from the Materials Project"}, "values": {"mean_charges_e": {"Sb": 1.28, "S": -0.85}, "charges_of_unlike_sites_e": {"S1": -0.88, "S2": -0.82, "S3": -0.86}, "mean_basin_volumes_Å3": {"Sb": 21.9, "S": 26.6}}, "ground_state": {"method": "r²SCAN+rVV10", "program": "our DFT code", "energy_above_hull_meV_per_atom": 0, "magnetic_order": "none"}, "notes_on_the_results": {"notes": ["The remaining notes are on the crystal's structure and ground state.", "The crystal's relaxation began in space group Pmn2_1 with 20 atoms in the primitive cell, and ended within 0.03 Å of the higher symmetry of space group Pnma.", "Only estimates put some other structures of this formula higher, so one may still be lower. They rest partly on a stored DFT result in ABINIT's r²SCAN, shifted by a fit to the scale of our DFT code's r²SCAN+rVV10, and partly on a structure that a learned potential relaxed, and DFT didn't."]}, "run_times": {"this_property": ["Our DFT code, r²SCAN+rVV10 single point with Bader charges (20 atoms, 90 k-points): 9 s on 16 vCPUs (AMD EPYC)."]}}